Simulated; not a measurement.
{"formula": "YCuSn", "space_group": "Pnma", "property": "band gap", "method": {"name": "HSE06, without phonons or spin–orbit coupling", "program": "dft", "known_error": "In our tests HSE06 closed several narrow gaps, of up to 0.3 eV, and an optical one of 0.75 eV. A zero can also be false where the real crystal has a lower symmetry."}, "caution": "The crystal's structure or ground state is in some doubt; see the notes after the results.", "structure": {"cell": {"a": 7.346, "b": 4.505, "c": 7.76}, "sites": [["Y", "4c", 0.0044, 0.25, 0.2166], ["Cu", "4c", 0.3181, 0.25, 0.9193], ["Sn", "4c", 0.219, 0.25, 0.5904]], "relaxed_in": "r²SCAN", "starting_structure": "a calculated one from the Open Quantum Materials Database"}, "values": {"band_gap_eV": 0.0, "band_gap_with_spin_orbit_eV": null}, "ground_state": {"method": "r²SCAN", "program": "dft", "energy_above_hull_meV_per_atom": 40, "band_gap_eV": 0.0, "band_gap_with_spin_orbit_eV": 0.0, "magnetic_order": "none"}, "notes_on_the_results": {"notes": ["HSE06 with spin–orbit coupling wasn't run, since so plain a metal would have no gap with it either.", "The remaining notes are on the crystal's structure and ground state.", "The crystal lies 40 meV per atom above another structure of this formula, one from our own calculations in space group F-43m."]}, "run_times": {"this_property": ["HSE06 single point with band energies (12 atoms, 72 k-points, bands at 9 k-points): 69 s on 16 vCPUs (Intel Xeon)."]}}